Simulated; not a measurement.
{"formula": "Ce2Ir2Pb", "space_group": "P4/mbm", "property": "orbital make-up of the electronic states", "method": {"name": "r²SCAN, with Löwdin's projections of the states", "program": "our DFT code", "known_error": "In our tests on 61 crystals, our DFT code and VASP agreed within 0.05 eV on a centre and 1 point on a share nine times in ten, but another choice of orbitals often changes a share by 10 to 60% of itself, and typically moves a centre by 0.1 eV, or by 0.3 for an early metal's d and 0.7 for a metal's p."}, "notes": ["Our DFT code projects the states on free atoms' orbitals, made orthogonal by Löwdin's method, and our own script averages over energy, so counts and shares are approximate.", "A shell's centre is the mean energy of the middle 80% of its filled states, over all its element's atoms, and its marks are the means around their 10% and 90% points. Its count includes its share of the bonds, so a formally empty shell has one too.", "Energies are from the Fermi level, and states are counted down to −12 eV, or −17 for Ce 5d, Pb 6s and Pb 6p. A shell may have gaps between its marks, so its centre is a mean and needn't be a level. Weight in a distant band can pull a mark far out, and the centre too.", "Densities of states are of both spins, and are converged to about 5%, except beside narrow peaks and in dips. Those at the Fermi level are averaged over about 0.1 eV, so beside a steep edge they take in its tail.", "The rest of the states lies in shells that aren't named, such as most elements' outer s, or in no orbital, as between the atoms. Most metals' empty p shells aren't projected on, so their neighbours' counts and shares take in part of that weight.", "The d shell of Ce is wide enough to take in part of the neighbours' states, so its weight in the filled states and at the Fermi level can be too high.", "These states are calculated without spin–orbit coupling, which would split Ce 4f, Ir 5d and Pb 6p.", "The remaining notes are on the crystal's structure and ground state.", "r²SCAN leaves the 4f electron of trivalent Ce at the Fermi level, which can make an insulator a metal. A partly filled 4f shell has several states in r²SCAN, and a calculation can end in one that is up to 0.1 eV per atom above the lowest."], "values": {"filled_shells": {"Ce 5d": {"electrons_per_atom": 2.4, "centre_eV": -2.86, "lower_mark_eV": -5.4, "upper_mark_eV": -0.6}, "Ce 4f": {"electrons_per_atom": 1.1, "centre_eV": -1.15, "lower_mark_eV": -3.0, "upper_mark_eV": -0.1}, "Ir 5d": {"electrons_per_atom": 7.9, "centre_eV": -2.58, "lower_mark_eV": -3.9, "upper_mark_eV": -1.3}, "Pb 6s": {"electrons_per_atom": 1.5, "centre_eV": -8.95, "lower_mark_eV": -9.7, "upper_mark_eV": -4.4}, "Pb 6p": {"electrons_per_atom": 2.4, "centre_eV": -2.7, "lower_mark_eV": -4.5, "upper_mark_eV": -0.5}}, "states_at_the_fermi_level_per_eV_per_atom": 0.91, "mean_states_per_eV_per_atom_in_ranges_from_the_fermi_level": {"−1.5 to 0 eV": 0.83, "−0.3 to 0 eV": 0.82, "0 to 0.3 eV": 1.43, "0 to 1.5 eV": 3.88}, "shares_at_the_fermi_level_percent": {"Ce 4f": 55, "Ce 5d": 20, "Pb 6p": 8, "Ir 5d": 8, "Pb 6s": 1, "the rest": 8}, "states_at_the_fermi_level_per_eV_per_atom_of_its_element": {"Ce 5d": 0.46, "Ce 4f": 1.25, "Ir 5d": 0.17, "Pb 6s": 0.028, "Pb 6p": 0.37}}, "structure": {"cell": {"a": 7.785, "c": 3.664}, "sites": [["Ce", "4g", 0.1707, 0.6707, 0], ["Ir", "4h", 0.3682, 0.8682, 0.5], ["Pb", "2b", 0, 0, 0.5]], "relaxed_in": "r²SCAN", "starting_structure": "a calculated one from the Alexandria database"}, "ground_state": {"method": "r²SCAN", "program": "our DFT code", "energy_above_hull_meV_per_atom": 3, "magnetic_order": "none"}, "notes_on_the_results": {"notes": ["Within 1.5 eV of the Fermi level the density of states, per eV and atom and averaged over about 0.1 eV, is highest (9.65) at +0.65 eV. It stays above half of that from +0.43 to +0.88 eV. Within 1.5 eV of the Fermi level it is lowest (0.43) at −0.85 eV."]}, "run_times": {"this_property": ["Our DFT code, r²SCAN single point with density of states (10 atoms, 250 k-points, 1,458-point k-mesh for the density of states): 49 s on 16 vCPUs (Intel Xeon)."]}}